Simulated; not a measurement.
{"formula": "Pt3Sn", "space_group": "Pm-3m", "property": "core-level shift in X-ray photoemission", "of": {"line": "Sn 3d", "reference": "white tin, in space group 141"}, "method": {"name": "r²SCAN without spin–orbit coupling, with a core electron lifted to the Fermi level on one atom in a supercell of 32 atoms, and the valence electrons relaxed (ΔSCF). Our own script subtracts the reference crystal's result", "program": "VASP 6.6.1", "known_error": "In our tests on 43 lines of metals it missed the measured shifts by 0.3 eV on average, and Pd's and Pt's in intermetallics were about 0.6 too high."}, "notes": ["A positive shift is a higher binding energy than the reference's. The initial-state part is from the level's depth in the ground state, and the screening part is positive where the hole is screened less well than in the reference. Satellites, vibrations and surfaces are left out.", "The level's depth is from the crystal's own cell, and the screening part from two runs of the supercell with the same settings, with the hole and without. There the hole's atom is a species of its own, and the others may have softer PAW files.", "The reference was calculated at its measured structure."], "structure": {"cell": {"a": 4.025}, "sites": [["Pt", "3c", 0, 0.5, 0.5], ["Sn", "1a", 0, 0, 0]], "relaxed_in": "r²SCAN", "starting_structure": "a measured one from the Crystallography Open Database"}, "values": {"binding_energy_from_the_fermi_level_eV": 485.86, "binding_energy_shift_eV": 0.96, "initial_state_part_eV": 0.49, "screening_part_eV": 0.47, "counted_from": "the Fermi level", "reference_counted_from": "the Fermi level"}, "measured": ["The measured binding energy of the core level of its Sn atoms is 485.3 eV, for the 3d5/2 line, counted from the Fermi level, by x-ray photoemission, on a single crystal (Hoheisel et al., Physical Review B, 2002)."], "ground_state": {"method": "r²SCAN", "program": "our DFT code", "energy_above_hull_meV_per_atom": 0, "magnetic_order": "none"}, "notes_on_the_results": {"notes": ["The remaining notes are on the crystal's structure and ground state.", "Spin–orbit coupling takes the ground state's density of states at the Fermi level from 0.30 to 0.37 per eV per atom."]}, "run_times": {"this_property": ["VASP, r²SCAN ground state with its core levels, 2 runs: 29 s (4 atoms, 3,456 k-points) and 51 s (2 atoms, 4,320 k-points) on 16 vCPUs (AMD EPYC).", "VASP, r²SCAN ΔSCF core-level binding energy from a ground state and a core-hole run, 2 runs (32 atoms): 2.4 min (54 k-points) and 2.8 min (3×3×3 k-mesh) on 16 vCPUs (AMD EPYC).", "Together these used 1.7 vCPU-hours.", "Its runs, timed or not, include those on its reference."]}}